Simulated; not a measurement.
{"material": "amorphous SiO₂/largely crystalline HfO₂ with an oxide layer of 50% Pr and 50% Ti, at 3.6×10¹⁴ cations/cm²", "family": "thinner and thicker dipole layers between amorphous silica and largely crystalline hafnia", "design": {"dopant": "Pr", "codopant": "Ti", "share": 50, "cations": 4}, "added_cations_1e14_per_cm2": {"Pr": 1.81, "Ti": 1.81}, "method": "Learned potentials made this structure. NEP89 quenched the two films, and PET-MAD relaxed them, and then, with every mass set to 25 u, melted the middle of the stack at 5000 K, held it at 3200 K for 4.5 ps, cooled it to 1400 K in 9 ps and then to 100 K, and relaxed it. r²SCAN in our DFT code at 500 eV (PAW, Γ point, dipole correction) then relaxed it for up to 12 steps, towards 0.12 eV/Å. Atoms tagged 0 stayed where the potentials put them, and those tagged 2 moved as one body. The undoped stacks' and crystalline oxides' values were calculated beforehand in our DFT code, with the same PAW files. A threshold shift is the vacuum step of a blank, which is the same stack with a layer of HfO₂, less this stack's. The learned potential is poor for open 4f shells, so it melted La in place of Pr, and only the DFT relaxation tells the two apart. There Pr is trivalent, with its 4f electrons held in the core, so their levels are left out of the gap. The blank's layer has as many cations as this one. What HSE06 adds to the blank is taken from a blank with eight. No cell was tested for whether bonds still join the silica to the hafnia.", "check_against_measurements": "At this dose the method failed its check. With La, Al and Y, mean shifts from the blank were 0.165 V off, where predicting no shift gives 0.166, though the three came out in the measured order. From the stack with no layer, which wasn't the check's zero, they were 0.05 V off. The measured values were interpolated or scaled from other doses, and the other elements and quantities are unchecked at this one. No measured shift was compared for Pr. Measured with Ti alone, in other stacks: about +0.25 V for 1 nm of its oxide (Maeng et al., Applied Physics Letters 96, 082905, 2010).", "limits": "There is no silicon channel, gate metal or fixed charge, and the layer was put at the interface by hand. The potentials have no explicit long-range electrostatics. PET-MAD's energies favour large dipoles more than r²SCAN's do, so it probably exaggerates differences between layers. The slab's free faces can set its gap. The melt's height is fixed by an assumed volume for each oxide, which the added thickness mostly repeats.", "note": "This is one small glass. Its step scatters from glass to glass by 0.6 to 1.2 V, depending on the layer, so only the mean of many is a prediction. A state's shares are as our DFT code divides it among the atoms, and another division would give other shares.", "caution": "Some of these results are doubtful; see the notes after them.", "zero_of_the_shifts": "The blank only adds HfO₂ to HfO₂, which should shift nothing, yet its vacuum step lies 0.21 ± 0.05 V from that of the stack with no layer, for an unknown cause. So the zero of these shifts is unsure by about that much, and those from the blank were mostly more negative than the measured ones.", "threshold_shift_of_all_cells_V": {"mean": -0.266, "standard_error": 0.067, "cells": 128, "mean_from_the_stack_with_no_layer": -0.053}, "r2SCAN": {"vacuum_step_hafnia_less_silica_eV": -1.187, "slab_gap_eV": 3.854, "highest_filled_state_shares": {"O": 0.96, "Si": 0.0, "Hf": 0.04, "Pr": 0.0, "Ti": 0.0}, "lowest_empty_state_shares": {"O": 0.24, "Si": 0.0, "Hf": 0.1, "Pr": 0.0, "Ti": 0.65}, "threshold_shift_V": -0.665, "largest_force_left_eV_per_angstrom": 0.07, "dopants": {"Pr": {"effective_coordination_number": 4.36, "oxygen_bond_angstrom": 2.328, "share_of_its_oxygens_on_Si": 0.75, "share_of_its_oxygens_on_Hf": 0.12}, "Ti": {"effective_coordination_number": 3.81, "oxygen_bond_angstrom": 1.813, "share_of_its_oxygens_on_Si": 0.25, "share_of_its_oxygens_on_Hf": 0.62}}, "Si_O_Si_bridges": 43, "oxygens_on_one_Si": 10, "O_O_bonds": 0}, "structure_from_the_learned_potentials": {"cell_angstrom": [10.5, 10.5, 28.0], "elements": "O O O O Si O Si O O O O O Si O O Si Si Si O Si Si O O O Si O Si O O Si O O O Si O O O O O Si Si O O Si O O O O O Si Si O O O O O O Si Si O Si O O O Si Si O O Si O O Si O O Hf Hf O O O O O O O O O Hf Hf O Hf O Hf Hf Hf Hf O O Hf O Hf O O O O O O O O Hf Hf O Hf Hf Hf O O O Hf O O O O O O Hf O Hf O O O O O O Hf Hf O O O Hf O O O O Hf Hf O O O Pr O Ti O O Ti O Pr", "tags": "10110000110111101011100100001110110111110001000101110100000011100101001011211212112221121211122221221211121222221122222121121111121221211112221211111111111", "positions_angstrom": [[3.145, 7.637, 10.38], [8.443, 6.073, 7.819], [6.541, 5.34, 12.281], [5.624, 10.104, 12.033], [9.724, 2.888, 8.301], [2.887, 0.908, 8.005], [4.263, 3.494, 6.973], [10.034, 6.24, 5.809], [0.735, 9.328, 10.084], [10.185, 3.426, 14.01], [4.219, 4.968, 6.306], [10.089, 6.581, 10.267], [3.512, 1.808, 9.219], [5.139, 5.79, 10.07], [9.751, 5.656, 12.726], [7.697, 0.242, 5.83], [1.303, 3.561, 13.912], [8.454, 5.959, 6.186], [6.767, 9.957, 9.771], [2.803, 3.765, 11.29], [6.47, 6.126, 10.902], [3.634, 6.554, 8.168], [2.22, 6.694, 6.003], [9.004, 0.787, 11.884], [1.938, 1.7, 6.919], [7.77, 4.581, 5.596], [6.352, 8.117, 6.09], [4.83, 7.526, 5.946], [7.752, 5.597, 10.104], [5.94, 0.459, 10.681], [8.68, 3.414, 11.804], [3.028, 2.708, 6.217], [8.893, 8.761, 8.926], [9.127, 5.708, 9.266], [8.655, 2.882, 7.113], [6.8, 1.816, 10.929], [2.505, 9.69, 12.06], [1.542, 3.64, 12.3], [2.54, 2.323, 10.443], [8.415, 2.017, 11.042], [7.491, 9.409, 8.473], [9.236, 10.458, 5.387], [0.541, 7.594, 7.904], [2.666, 8.124, 11.859], [6.641, 9.567, 5.358], [3.904, 3.24, 8.565], [10.012, 4.357, 8.935], [6.373, 7.715, 11.279], [6.643, 8.289, 7.673], [3.629, 6.248, 9.735], [9.066, 4.255, 13.137], [2.631, 7.427, 16.426], [7.672, 0.173, 7.464], [1.367, 7.208, 12.248], [0.144, 10.117, 7.671], [0.609, 8.67, 5.503], [5.844, 3.1, 6.802], [0.024, 8.908, 8.752], [0.727, 7.261, 6.304], [7.322, 1.73, 5.278], [10.272, 6.97, 11.874], [9.212, 2.001, 9.596], [2.681, 5.033, 10.295], [1.306, 0.767, 5.746], [0.179, 10.134, 6.041], [5.51, 8.507, 12.409], [0.671, 2.4, 7.719], [9.421, 8.233, 12.362], [3.73, 6.478, 6.57], [7.495, 7.1, 5.544], [4.616, 0.901, 9.908], [7.357, 3.101, 6.184], [4.699, 2.994, 16.618], [2.197, 2.225, 18.543], [7.416, 7.086, 22.294], [0.676, 3.61, 18.616], [2.636, 9.806, 18.195], [8.564, 1.836, 22.722], [2.838, 10.025, 15.369], [8.89, 3.588, 20.909], [7.504, 3.151, 16.632], [7.63, 8.262, 18.525], [3.313, 5.332, 22.719], [0.916, 3.583, 20.716], [0.877, 8.836, 22.674], [1.003, 0.167, 18.633], [9.015, 1.731, 16.99], [8.565, 8.834, 22.722], [3.949, 3.416, 18.317], [6.164, 3.588, 20.709], [1.539, 5.895, 16.328], [3.757, 9.036, 16.829], [9.317, 7.183, 18.453], [7.416, 3.586, 22.295], [3.319, 8.84, 22.718], [6.123, 8.838, 22.663], [4.755, 8.838, 21.189], [0.322, 0.627, 16.689], [10.007, 8.837, 21.2], [3.318, 1.837, 22.718], [8.066, 0.837, 15.468], [3.635, 3.586, 20.901], [4.99, 8.763, 18.955], [10.316, 8.932, 18.938], [10.157, 5.383, 19.125], [3.64, 7.087, 20.909], [0.306, 10.436, 13.867], [4.755, 1.838, 21.188], [7.419, 0.085, 22.295], [0.874, 1.838, 22.677], [10.007, 1.837, 21.201], [2.169, 3.585, 22.299], [6.138, 1.768, 15.902], [5.32, 0.029, 16.728], [8.888, 7.089, 20.904], [6.119, 5.337, 22.666], [2.169, 7.086, 22.299], [6.166, 7.085, 20.707], [0.918, 7.089, 20.715], [4.839, 5.264, 18.964], [3.639, 0.089, 20.902], [1.809, 4.878, 14.678], [1.944, 2.197, 14.496], [2.173, 0.086, 22.3], [2.223, 4.678, 17.741], [6.064, 6.954, 18.535], [5.884, 2.187, 14.054], [10.116, 1.835, 18.973], [5.17, 5.432, 14.755], [0.871, 5.341, 22.667], [4.15, 3.746, 12.152], [8.561, 5.339, 22.718], [4.752, 5.336, 21.19], [5.646, 4.062, 13.438], [6.123, 1.839, 22.662], [7.689, 5.786, 17.914], [10.031, 3.636, 16.897], [8.438, 4.91, 16.254], [10.105, 6.438, 16.673], [8.892, 0.086, 20.909], [0.917, 0.085, 20.719], [6.166, 0.086, 20.709], [6.037, 0.062, 18.655], [10.003, 5.34, 21.194], [4.934, 1.734, 19.064], [7.872, 4.308, 14.237], [7.677, 0.897, 18.13], [0.902, 0.53, 11.5], [6.278, 8.429, 13.849], [1.406, 0.54, 15.104], [5.36, 7.561, 16.663], [7.708, 6.65, 15.394], [6.049, 6.979, 15.049], [4.072, 7.816, 12.716], [8.486, 9.811, 13.619]]}, "structure_after_r2SCAN": {"cell_angstrom": [10.5, 10.5, 28.0], "elements": "O O O O Si O Si O O O O O Si O O Si Si Si O Si Si O O O Si O Si O O Si O O O Si O O O O O Si Si O O Si O O O O O Si Si O O O O O O Si Si O Si O O O Si Si O O Si O O Si O O Hf Hf O O O O O O O O O Hf Hf O Hf O Hf Hf Hf Hf O O Hf O Hf O O O O O O O O Hf Hf O Hf Hf Hf O O O Hf O O O O O O Hf O Hf O O O O O O Hf Hf O O O Hf O O O O Hf Hf O O O Pr O Ti O O Ti O Pr", "tags": "10110000110111101011100100001110110111110001000101110100000011100101001011211212112221121211122221221211121222221122222121121111121221211112221211111111111", "positions_angstrom": [[3.21, 7.567, 10.433], [8.443, 6.073, 7.819], [6.501, 5.166, 12.247], [5.614, 9.984, 12.047], [9.724, 2.888, 8.301], [2.887, 0.908, 8.005], [4.263, 3.494, 6.973], [10.034, 6.24, 5.809], [0.764, 9.327, 10.07], [10.17, 3.315, 14.042], [4.219, 4.968, 6.306], [10.092, 6.558, 10.273], [3.506, 1.803, 9.22], [5.157, 5.702, 10.019], [9.761, 5.529, 12.712], [7.697, 0.242, 5.83], [1.29, 3.42, 13.954], [8.454, 5.959, 6.186], [6.693, 9.898, 9.75], [2.787, 3.698, 11.322], [6.462, 6.012, 10.903], [3.634, 6.554, 8.168], [2.22, 6.694, 6.003], [9.078, 0.685, 11.832], [1.938, 1.7, 6.919], [7.77, 4.581, 5.596], [6.352, 8.117, 6.09], [4.83, 7.526, 5.946], [7.764, 5.537, 10.111], [5.909, 0.382, 10.714], [8.7, 3.303, 11.808], [3.028, 2.708, 6.217], [8.892, 8.776, 8.95], [9.126, 5.696, 9.268], [8.655, 2.882, 7.113], [6.824, 1.698, 10.991], [2.525, 9.55, 12.162], [1.529, 3.531, 12.339], [2.498, 2.283, 10.431], [8.442, 1.92, 11.026], [7.491, 9.409, 8.473], [9.236, 10.458, 5.387], [0.541, 7.594, 7.904], [2.698, 7.994, 11.922], [6.641, 9.567, 5.358], [3.904, 3.24, 8.565], [10.012, 4.357, 8.935], [6.376, 7.591, 11.321], [6.643, 8.289, 7.673], [3.646, 6.189, 9.732], [9.068, 4.142, 13.139], [2.627, 7.215, 16.495], [7.672, 0.173, 7.464], [1.404, 7.051, 12.252], [0.144, 10.117, 7.671], [0.609, 8.67, 5.503], [5.844, 3.1, 6.802], [0.024, 8.908, 8.752], [0.727, 7.261, 6.304], [7.322, 1.73, 5.278], [10.299, 6.857, 11.893], [9.189, 1.977, 9.566], [2.697, 4.978, 10.332], [1.306, 0.767, 5.746], [0.179, 10.134, 6.041], [5.532, 8.386, 12.458], [0.671, 2.4, 7.719], [9.47, 8.108, 12.417], [3.73, 6.478, 6.57], [7.495, 7.1, 5.544], [4.596, 0.915, 9.967], [7.357, 3.101, 6.184], [4.713, 2.751, 16.691], [2.217, 1.941, 18.588], [7.449, 6.784, 22.343], [0.698, 3.327, 18.666], [2.656, 9.555, 18.25], [8.597, 1.535, 22.771], [2.851, 9.835, 15.398], [8.923, 3.286, 20.958], [7.525, 2.912, 16.628], [7.628, 7.989, 18.624], [3.346, 5.031, 22.769], [0.949, 3.282, 20.766], [0.91, 8.534, 22.724], [1.001, -0.126, 18.672], [9.022, 1.48, 17.031], [8.598, 8.533, 22.772], [3.967, 3.127, 18.398], [6.197, 3.287, 20.759], [1.562, 5.668, 16.437], [3.762, 8.83, 16.856], [9.311, 6.899, 18.532], [7.449, 3.285, 22.345], [3.352, 8.538, 22.768], [6.156, 8.536, 22.713], [4.788, 8.537, 21.238], [0.33, 0.369, 16.722], [10.04, 8.535, 21.249], [3.352, 1.535, 22.767], [8.07, 0.597, 15.504], [3.668, 3.285, 20.95], [4.998, 8.485, 19.008], [10.336, 8.638, 18.975], [10.158, 5.081, 19.177], [3.673, 6.785, 20.958], [0.302, 10.332, 13.892], [4.788, 1.537, 21.238], [7.452, -0.216, 22.345], [0.908, 1.536, 22.726], [10.04, 1.536, 21.25], [2.202, 3.283, 22.348], [6.137, 1.544, 15.932], [5.345, -0.209, 16.777], [8.921, 6.788, 20.953], [6.152, 5.036, 22.715], [2.202, 6.785, 22.349], [6.199, 6.783, 20.757], [0.951, 6.788, 20.764], [4.86, 4.988, 19.023], [3.672, -0.212, 20.951], [1.805, 4.713, 14.753], [1.912, 2.041, 14.527], [2.206, -0.216, 22.35], [2.243, 4.417, 17.824], [6.052, 6.686, 18.572], [5.88, 2.027, 14.101], [10.141, 1.547, 19.02], [5.211, 5.266, 14.78], [0.904, 5.039, 22.717], [4.126, 3.613, 12.191], [8.594, 5.038, 22.768], [4.786, 5.034, 21.24], [5.658, 3.905, 13.457], [6.156, 1.538, 22.712], [7.688, 5.523, 17.938], [10.044, 3.371, 16.951], [8.463, 4.672, 16.288], [10.119, 6.177, 16.745], [8.925, -0.215, 20.959], [0.95, -0.216, 20.769], [6.2, -0.216, 20.758], [6.078, -0.229, 18.701], [10.036, 5.038, 21.244], [4.966, 1.441, 19.116], [7.858, 4.168, 14.224], [7.7, 0.646, 18.181], [0.973, 0.452, 11.57], [6.357, 8.313, 13.872], [1.414, 0.362, 15.152], [5.377, 7.348, 16.701], [7.721, 6.44, 15.464], [6.088, 6.822, 15.075], [4.104, 7.683, 12.79], [8.504, 9.746, 13.572]]}, "notes_on_the_results": {"known_limit": "Where our DFT code holds a lanthanide's 4f shell in the core, it uses pslibrary's PAW files with an added f projector. That projector was set by agreement with VASP, so a repeat in VASP isn't wholly independent. "}, "run_times": ["melt and quench of 2 cells with the learned potential PET-MAD, 64 runs (155 atoms): 2,982 to 7,378 s each on 4 vCPUs (AMD EPYC, Intel Xeon).", "r²SCAN relaxation in our DFT code, 128 runs (155 atoms): 131 to 1,157 s each on 16 vCPUs (AMD EPYC, Intel Xeon).", "HSE06 single point in our DFT code, 4 runs (155 atoms): 582 to 663 s each on 16 vCPUs (AMD EPYC)."]}